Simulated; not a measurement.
{"property": "hyperfine couplings of a paramagnetic defect, as ESR and ENDOR would see them", "host": "β-Si₃N₄", "formula": "Si3N4", "defect": "C on a site of N next to an interstitial O", "symbol": "C_N–O_i", "charge": 0, "spin_S": "1/2", "lies_on": "site 2 of N's 2 kinds (3 Si at a mean 1.74 Å in the crystal)", "method": "Every coupling is calculated by DFT, and not measured, in the plane-wave PAW program VASP 6.6.1 (a patched build), with the tensors as in Szász, Hornos, Marsman and Gali (Phys. Rev. B 88, 075202). Each is under its method's name: the screened hybrid HSE06; DD-PBE0, an unscreened hybrid with a share of 1/ε∞ = 0.248 of exact exchange (with ε∞ from r²SCAN in our DFT code); the meta-GGA r²SCAN; or the GGA PBEsol. With less exact exchange a trapped carrier tends to spread further. The cell has 168 sites, on r²SCAN's lattice from our DFT code, with the Γ point alone, a cutoff of 400 eV and the PAW files C, N, O and Si_GW. The starting structure and the spin came from an earlier search over sites, shapes and spins, in r²SCAN and HSE06 in our DFT code. HSE06 relaxed it at that spin, aiming at forces under 0.05 eV/Å. Each method was then made self-consistent at that one structure and spin, from HSE06's orbitals. The contact term includes VASP's perturbative term for the core's polarisation at C, N and O, which VASP finds with a GGA's potential in every method. It leaves out the frozen core's polarisation at Si. The calculation is scalar-relativistic, with no spin–orbit coupling, and so has no g shift and no orbital term. It has no vibrations either. Nuclear spins, moments and abundances are from EasySpin's table, after Stone (IAEA INDC(NDS)-0658 and 0650).", "lab_check": "For nuclei other than transition-metal guests' own, the method passed its check against 73 measured couplings of 45 centres: HSE06's median error in a coupling's size was 7%, with 65 within 30%. DD-PBE0's was 7%, r²SCAN's 10% and PBEsol's 19%. HSE06's median error in 16 measured quadrupole couplings' sizes was 8%, and 58 of 71 centres had the point group of their source's model. Signs weren't checked, and many of the measured values were read from abstracts or from others' tables. Another 8 measured centres have no finished calculation.", "known_error": "In tests in HSE06 on a few centres, the largest coupling of the atom with the most spin changed by up to 7% in a cell twice as large (5 centres, in SiC, AlN, Si₃N₄ and HfO₂), by up to 3% with a higher cutoff and finer grids (9 centres), and by under 1% when relaxed further (10). In the first two of those tests, weaker couplings changed by up to 11% and 6%. All of those were at the Γ point. For five more centres in smaller cells of InGaZnO₄, In₂O₃ and ZnO, three of them at a mean-value point, the higher cutoff and finer grids changed none by over 4%. In narrower gaps the spin reaches further, and the errors are larger: for Se⁺ in Si, in PBEsol, 512 sites on a mesh changed the nearest Si's coupling by about 20%, and a weaker one by over a factor of two. Each PAW file was tested on a few small radicals or free ions, against all-electron X2C in PySCF in the same functional, with the coupling's operator by our own code. Each isotope below has VASP's error in a for the worst test with s-like spin, and for the worst with pure p or d spin, whose a comes from polarisation alone, where there was such a test. Those errors are percentages of the all-electron HSE06 value, and a positive one lies on the side away from zero. With p or d spin, much of r²SCAN's and PBEsol's difference from HSE06 in a is this error in the core's treatment, so b and the atoms' spins compare the functionals more fairly. The field gradients weren't tested in that way. Quadrupole couplings of B, Zn, Ga, Ge and In may be somewhat off. Searching 61 defects again, with three times the random moves, found a lower state at 7 of their 183 stable charges (4%).", "definitions": "Couplings are for H = S·A·I, with the state's whole spin S, and include the sign of the isotope's magnetic moment. The isotropic part a is the contact term. The axial part b is half of the dipolar principal value of largest size, so an axial tensor has a + 2b along its axis and a − b across it. At g = 2, 28.0 MHz splits a line by 1 mT. Vzz is the electric field gradient's principal value of largest size, and η is |Vxx − Vyy|/|Vzz|. In the methods other than HSE06, b and Vzz are from the principal values whose axes lie nearest to HSE06's. An atom's spin is the net spin, in electrons, of all the space that is nearer to it than to any other atom, so a vacancy's is shared among its neighbours. The parts by angular momentum are those within its PAW sphere, which misses much of a diffuse orbital and can take in some of a neighbour's. Places are in Å from the defect's middle. They and the axes are in the Cartesian frame of the primitive cell below. A small v is a vacancy.", "structure_in_HSE06": {"in_words": "One O lies between the sites, with 1 C at 1.37 Å, 4 Si at 2.40 to 2.54 Å and 6 N at 2.61 to 2.94 Å. One C lies 0.34 Å from a 3-fold site of N, with 1 O at 1.37 Å and 3 Si at 1.85 to 1.89 Å. Those two atoms are 1.37 Å apart.", "atoms_as_element_x_y_z_spin": ["O 0.69 0.00 0.00 0.67", "C -0.69 0.00 0.00 0.13", "Si -0.85 -1.84 0.00 0.00", "Si -1.04 1.06 1.52 0.05", "Si -1.04 1.06 -1.52 0.05"]}, "spin_on_all_atoms_by_element": {"HSE06": {"C": 0.13, "N": 0.09, "O": 0.67, "Si": 0.11}, "DD-PBE0": {"C": 0.13, "N": 0.09, "O": 0.67, "Si": 0.11}, "r²SCAN": {"C": 0.13, "N": 0.12, "O": 0.63, "Si": 0.11}, "PBEsol": {"C": 0.15, "N": 0.18, "O": 0.55, "Si": 0.12}}, "isotopes": {"¹⁷O": {"I": "5/2", "γ/2π_MHz/T": -5.774, "Q_barn": -0.0256, "natural_abundance_percent": 0.038, "tests_on_radicals": {"with s-like spin": {"all_electron_a_in_HSE06_MHz": -275, "VASP's_error_percent": {"HSE06": 3, "r²SCAN": 15, "PBEsol": 6}}, "with pure p spin": {"all_electron_a_in_HSE06_MHz": -58.8, "VASP's_error_percent": {"HSE06": 5, "r²SCAN": 69, "PBEsol": 19}}, "VASP's_error_in_b_in_HSE06_percent": 2}}, "¹³C": {"I": "1/2", "γ/2π_MHz/T": 10.708, "natural_abundance_percent": 1.07, "tests_on_radicals": {"with s-like spin": {"all_electron_a_in_HSE06_MHz": 288, "VASP's_error_percent": {"HSE06": 1, "r²SCAN": 9, "PBEsol": 5}}, "with pure p spin": {"all_electron_a_in_HSE06_MHz": 83.2, "VASP's_error_percent": {"HSE06": 5, "r²SCAN": 40, "PBEsol": 19}}, "VASP's_error_in_b_in_HSE06_percent": 3}}, "²⁹Si": {"I": "1/2", "γ/2π_MHz/T": -8.465, "natural_abundance_percent": 4.6832, "tests_on_radicals": {"with s-like spin": {"all_electron_a_in_HSE06_MHz": -416, "VASP's_error_percent": {"HSE06": 1, "r²SCAN": -5, "PBEsol": 2}}, "with pure p spin": {"all_electron_a_in_HSE06_MHz": -145, "VASP's_error_percent": {"HSE06": 3, "r²SCAN": -15, "PBEsol": 8}}, "VASP's_error_in_b_in_HSE06_percent": -1}}, "¹⁴N": {"I": "1", "γ/2π_MHz/T": 3.078, "Q_barn": 0.02044, "natural_abundance_percent": 99.632, "tests_on_radicals": {"with s-like spin": {"all_electron_a_in_HSE06_MHz": 127, "VASP's_error_percent": {"HSE06": 2, "r²SCAN": 13, "PBEsol": 5}}, "with pure p spin": {"all_electron_a_in_HSE06_MHz": 26.2, "VASP's_error_percent": {"HSE06": 6, "r²SCAN": 67, "PBEsol": 22}}, "VASP's_error_in_b_in_HSE06_percent": 3}}}, "about_the_shells": "No symmetry was imposed on the runs. The approximate point group has those of the crystal's operations that keep the nearby atoms within 0.07 Å (0.2 Å in a flexible network, if its bonds match), and the main spins and their couplings within 15%, in HSE06 or on a mesh if one was run. Spins and tensors are averaged over it, since the supercell and its k-point often have less symmetry than the defect. Where they split like nuclei by more than that, the group found is too low. A shell is the nuclei of one element that lie about as far from the defect's middle and whose principal values match within about 5% of the largest, by symmetry or by chance. Its values are their mean, and its place, neighbours and axis are those of one of them. Only the defect's own atoms, those with the most spin and the most strongly coupled are given, and none that lies nearly as close to the defect's image in the next cell. The values are for one frozen structure, whose spin can be gathered on fewer atoms than ESR finds. A real centre that hops or tunnels between like distortions shows their average, and one on another of the host's sites may differ.", "approximate_point_group": "Cs", "shells": [{"nucleus": "¹⁷O", "count": 1, "role": "the defect's own and the one with the most spin in HSE06", "place_Å": "0.69 0.00 0.00", "neighbours": "1 C at 1.37 Å", "spin_on_each_atom": {"HSE06": 0.673, "DD-PBE0": 0.673, "r²SCAN": 0.634, "PBEsol": 0.552}, "spin_in_its_sphere_in_HSE06": {"s": 0.01, "p": 0.556}, "isotropic_a_MHz": {"HSE06": -43.0, "DD-PBE0": -42.2, "r²SCAN": -76.0, "PBEsol": -17.3}, "core's_part_of_a_in_HSE06_MHz": 92.2, "axial_b_MHz": {"HSE06": -108, "DD-PBE0": -109, "r²SCAN": -103, "PBEsol": -87.2}, "principal_values_in_HSE06_MHz": [-260, 66.2, 64.7], "axis_of_b_in_HSE06": "0.00 0.00 1.00", "quadrupole_coupling_eQVzz/h_MHz": {"HSE06": 13.0, "DD-PBE0": 13.1, "r²SCAN": 12.6, "PBEsol": 11.0}, "η_in_HSE06": 0.25}, {"nucleus": "¹³C", "count": 1, "role": "the defect's own", "place_Å": "-0.69 0.00 0.00", "from_the_nearest_atom_with_the_most_spin_Å": 1.37, "neighbours": "1 O at 1.37 Å and 3 Si at 1.85 to 1.89 Å", "spin_on_each_atom": {"HSE06": 0.128, "DD-PBE0": 0.129, "r²SCAN": 0.133, "PBEsol": 0.152}, "spin_in_its_sphere_in_HSE06": {"s": -0.001, "p": 0.055}, "isotropic_a_MHz": {"HSE06": -20.8, "DD-PBE0": -20.9, "r²SCAN": -12.4, "PBEsol": -12.3}, "core's_part_of_a_in_HSE06_MHz": -12.8, "axial_b_MHz": {"HSE06": 13.2, "DD-PBE0": 13.2, "r²SCAN": 14.1, "PBEsol": 14.8}, "principal_values_in_HSE06_MHz": [-36.9, -31.1, 5.72], "axis_of_b_in_HSE06": "0.00 0.00 1.00"}, {"nucleus": "²⁹Si", "count": 2, "place_Å": "-1.04 1.06 -1.52", "from_the_nearest_atom_with_the_most_spin_Å": 2.54, "neighbours": "3 N at 1.72 to 1.73 Å and 1 C at 1.89 Å", "spin_on_each_atom": {"HSE06": 0.052, "DD-PBE0": 0.052, "r²SCAN": 0.052, "PBEsol": 0.051}, "spin_in_its_sphere_in_HSE06": {"s": 0.013, "p": 0.028, "d": 0.006}, "isotropic_a_MHz": {"HSE06": -113, "DD-PBE0": -113, "r²SCAN": -113, "PBEsol": -105}, "axial_b_MHz": {"HSE06": -10.4, "DD-PBE0": -10.4, "r²SCAN": -10.1, "PBEsol": -9.6}, "principal_values_in_HSE06_MHz": [-134, -103, -102], "axis_of_b_in_HSE06": "0.10 -0.64 0.76"}, {"nucleus": "²⁹Si", "count": 1, "place_Å": "-0.85 -1.84 0.00", "from_the_nearest_atom_with_the_most_spin_Å": 2.4, "neighbours": "3 N at 1.71 to 1.74 Å and 1 C at 1.85 Å", "spin_on_each_atom": {"HSE06": 0.003, "DD-PBE0": 0.003, "r²SCAN": 0.003, "PBEsol": 0.004}, "spin_in_its_sphere_in_HSE06": {"s": -0.001, "p": -0.001, "d": 0.001}, "isotropic_a_MHz": {"HSE06": 5.7, "DD-PBE0": 5.69, "r²SCAN": 7.85, "PBEsol": 6.25}, "axial_b_MHz": {"HSE06": 0.73, "DD-PBE0": 0.72, "r²SCAN": 0.79, "PBEsol": 0.67}, "principal_values_in_HSE06_MHz": [7.15, 5.6, 4.34]}, {"nucleus": "¹⁴N", "count": 2, "place_Å": "-1.00 0.04 -2.93", "from_the_nearest_atom_with_the_most_spin_Å": 3.38, "neighbours": "3 Si at 1.73 to 1.75 Å", "spin_on_each_atom": {"HSE06": 0.016, "DD-PBE0": 0.016, "r²SCAN": 0.019, "PBEsol": 0.022}, "spin_in_its_sphere_in_HSE06": {"s": 0.002, "p": 0.011}, "isotropic_a_MHz": {"HSE06": 5.06, "DD-PBE0": 5.07, "r²SCAN": 5.99, "PBEsol": 5.38}, "core's_part_of_a_in_HSE06_MHz": -0.73, "axial_b_MHz": {"HSE06": 0.9, "DD-PBE0": 0.9, "r²SCAN": 1.07, "PBEsol": 1.19}, "principal_values_in_HSE06_MHz": [6.86, 4.22, 4.11], "axis_of_b_in_HSE06": "-0.30 0.04 0.95", "quadrupole_coupling_eQVzz/h_MHz": {"HSE06": -2.37, "DD-PBE0": -2.38, "r²SCAN": -2.32, "PBEsol": -2.25}, "η_in_HSE06": 0.05}, {"nucleus": "²⁹Si", "count": 2, "place_Å": "-1.04 0.99 -4.38", "from_the_nearest_atom_with_the_most_spin_Å": 4.81, "neighbours": "4 N at 1.73 to 1.74 Å", "spin_on_each_atom": {"HSE06": 0.003, "DD-PBE0": 0.003, "r²SCAN": 0.003, "PBEsol": 0.003}, "spin_in_its_sphere_in_HSE06": {"s": 0.001, "p": 0.001, "d": 0.001}, "isotropic_a_MHz": {"HSE06": -5.1, "DD-PBE0": -5.12, "r²SCAN": -5.73, "PBEsol": -5.7}, "axial_b_MHz": {"HSE06": -0.59, "DD-PBE0": -0.59, "r²SCAN": -0.66, "PBEsol": -0.68}, "principal_values_in_HSE06_MHz": [-6.28, -4.56, -4.46], "axis_of_b_in_HSE06": "0.14 -0.67 0.73"}, {"nucleus": "¹⁴N", "count": 2, "place_Å": "-2.45 2.04 -1.46", "from_the_nearest_atom_with_the_most_spin_Å": 4.01, "neighbours": "3 Si at 1.72 to 1.74 Å", "spin_on_each_atom": {"HSE06": 0.013, "DD-PBE0": 0.013, "r²SCAN": 0.02, "PBEsol": 0.032}, "spin_in_its_sphere_in_HSE06": {"s": 0.001, "p": 0.009}, "isotropic_a_MHz": {"HSE06": 1.11, "DD-PBE0": 1.11, "r²SCAN": 1.65, "PBEsol": 1.14}, "core's_part_of_a_in_HSE06_MHz": -0.73, "axial_b_MHz": {"HSE06": 0.84, "DD-PBE0": 0.83, "r²SCAN": 1.18, "PBEsol": 1.76}, "principal_values_in_HSE06_MHz": [2.78, 0.31, 0.24], "axis_of_b_in_HSE06": "0.37 -0.49 0.79", "quadrupole_coupling_eQVzz/h_MHz": {"HSE06": -2.26, "DD-PBE0": -2.27, "r²SCAN": -2.17, "PBEsol": -1.91}, "η_in_HSE06": 0.06}, {"nucleus": "¹⁴N", "count": 2, "place_Å": "0.33 2.11 1.49", "from_the_nearest_atom_with_the_most_spin_Å": 2.61, "neighbours": "3 Si at 1.72 to 1.75 Å", "spin_on_each_atom": {"HSE06": 0.005, "DD-PBE0": 0.005, "r²SCAN": 0.007, "PBEsol": 0.009}, "spin_in_its_sphere_in_HSE06": {"p": 0.004}, "isotropic_a_MHz": {"HSE06": -0.82, "DD-PBE0": -0.83, "r²SCAN": -0.64, "PBEsol": -0.6}, "core's_part_of_a_in_HSE06_MHz": -0.3, "axial_b_MHz": {"HSE06": 0.43, "DD-PBE0": 0.43, "r²SCAN": 0.55, "PBEsol": 0.52}, "principal_values_in_HSE06_MHz": [-1.4, -1.1, 0.04], "axis_of_b_in_HSE06": "-0.67 0.74 0.11", "quadrupole_coupling_eQVzz/h_MHz": {"HSE06": -2.54, "DD-PBE0": -2.54, "r²SCAN": -2.48, "PBEsol": -2.36}, "η_in_HSE06": 0.18}], "agreement_between_methods": {"about": "Each is against HSE06. The overlap is 1 − Σ|s − s′|/Σ(|s| + |s′|) over all atoms, and is 1 where their spins are the same. The counts and the mean are over the shells above that have a principal value of 5 MHz or more in HSE06, and the mean is of the changes' sizes, in the principal value whose axis lies nearest to that of HSE06's largest. DD-PBE0 has nearly HSE06's share of exact exchange in this host, so their agreement is little test.", "DD-PBE0": {"overlap_of_the_atoms'_spins": 1.0, "shells_with_the_same_sign_of_a": "6 of 6", "same_strongest_shell": true, "mean_change_in_the_largest_principal_value_percent": 0}, "r²SCAN": {"overlap_of_the_atoms'_spins": 0.96, "shells_with_the_same_sign_of_a": "6 of 6", "same_strongest_shell": true, "mean_change_in_the_largest_principal_value_percent": 16}, "PBEsol": {"overlap_of_the_atoms'_spins": 0.88, "shells_with_the_same_sign_of_a": "6 of 6", "same_strongest_shell": true, "mean_change_in_the_largest_principal_value_percent": 14}}, "host_crystal": {"space_group": "P6_3/m", "primitive_cell_Å": ["0.0000 0.0000 -2.9061", "3.8027 -6.5865 0.0000", "-7.6055 0.0000 0.0000"], "supercell_matrix": [[0, 2, 1], [0, 1, -1], [-4, -1, 0]], "nearest_image_Å": 13.2}, "run_times": ["a rough start in PBEsol or PBEsol+U, an HSE06 relaxation, and the couplings in HSE06 and then in the three other methods, in VASP (169 atoms): 4,016 s on 16 vCPUs (Intel Xeon)."]}